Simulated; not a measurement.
{"material": "amorphous Si₅₄La₄₀B₆ oxide", "nominal_atomic_percent": {"B": 2.17, "La": 14.44, "O": 63.9, "Si": 19.49}, "how_its_cells_were_made": "The learned potential PET-MAD-S 1.6 cooled 6 melts of about 97 atoms (starting temperature 4200 to 4500 K) at 110 to 120 K/ps, with its pressure corrected to DFT's, to 45% of their starting temperature, and then to 300 K in a few ps. VASP, in r²SCAN+rVV10 without spin, then relaxed each glass's atoms and volume at 0 K. Springs kept the hot anions from pairing. So fast a quench leaves more disorder than a real glass has, and the composition may really crystallise or unmix.", "cell": "Number 6 of 6. One cell's values scatter about the glass's.", "atoms_in_the_cell": {"B": 2, "La": 14, "O": 62, "Si": 19}, "structure": {"method": "A learned potential's quench, last relaxed in r²SCAN+rVV10 by our DFT code.", "cubic_cell_side_angstrom": 10.984, "positions_angstrom": {"B": [[0.98, 4.4, 10.08], [10.33, 4.76, 5.49]], "La": [[3.17, 3.18, 8.52], [9.02, 3.5, 0.1], [4.58, 7.47, 5.44], [6.22, 6.68, 9.54], [5.81, 2.28, 2.84], [6.65, 1.74, 8.53], [1.08, 9.62, 4.57], [9.81, 7.76, 8.21], [7.38, 5.65, 3.04], [0.58, 5.36, 2.37], [5.16, 8.68, 1.5], [8.06, 10.59, 5.87], [10.51, 2.02, 7.65], [2.05, 9.58, 9.69]], "O": [[7.55, 9.88, 2.18], [9.57, 1.32, 9.7], [3.24, 10.62, 5.8], [9.29, 5.91, 1.5], [2.17, 5.17, 9.95], [7.1, 4.99, 0.13], [5.09, 4.29, 9.56], [8.63, 3.62, 8.79], [4.89, 4.28, 1.38], [8.63, 7.26, 10.14], [5.02, 6.48, 3.01], [9.61, 8.49, 1.34], [10.3, 1.89, 3.02], [9.48, 4.06, 6.41], [6.51, 2.54, 0.05], [4.7, 6.7, 0.47], [8.22, 6.09, 7.75], [0.87, 3.35, 9.21], [6.4, 6.07, 5.44], [0.93, 7.37, 8.99], [3.5, 3.28, 3.78], [0.07, 4.74, 0.01], [8.37, 1.2, 1.43], [8.53, 7.88, 3.7], [3.61, 1.6, 1.74], [1.98, 0.58, 8.0], [3.41, 7.57, 9.38], [4.1, 1.44, 10.09], [0.24, 7.51, 3.74], [9.88, 8.33, 5.86], [10.8, 9.92, 10.17], [1.68, 1.48, 3.75], [2.21, 3.07, 6.27], [9.54, 5.7, 4.6], [8.25, 3.42, 2.5], [10.85, 1.03, 5.5], [2.67, 5.95, 1.95], [8.05, 10.44, 10.53], [6.84, 3.96, 7.03], [1.55, 3.31, 1.89], [3.43, 10.22, 0.55], [9.91, 10.08, 3.54], [4.46, 1.53, 7.34], [7.8, 1.22, 4.0], [5.62, 7.99, 7.56], [4.8, 0.74, 3.99], [9.3, 10.12, 8.13], [2.49, 5.41, 4.95], [0.08, 3.74, 4.64], [3.99, 10.01, 8.2], [2.55, 5.81, 7.53], [0.21, 5.68, 6.27], [4.48, 4.3, 6.1], [6.4, 3.8, 4.37], [6.51, 10.5, 7.83], [2.02, 7.8, 5.94], [3.53, 9.29, 3.68], [8.27, 1.45, 7.0], [5.68, 9.52, 5.11], [7.19, 7.42, 1.31], [5.79, 0.23, 0.98], [5.75, 8.99, 9.97]], "Si": [[4.22, 5.81, 1.73], [4.38, 10.35, 4.59], [2.54, 2.41, 2.7], [8.72, 1.91, 2.91], [3.11, 3.9, 5.27], [9.85, 7.34, 4.59], [8.33, 4.53, 7.5], [7.45, 10.96, 0.94], [3.42, 0.3, 7.3], [0.24, 2.09, 4.35], [8.97, 9.14, 2.68], [6.05, 4.53, 5.72], [9.48, 10.68, 9.67], [4.18, 0.66, 0.48], [5.83, 3.99, 10.97], [1.73, 6.23, 6.16], [5.51, 9.37, 8.41], [8.71, 7.24, 0.75], [2.3, 6.52, 9.02]]}}, "density": {"method": "The volume that VASP's r²SCAN+rVV10 gave after the learned potential's quench.", "known_error": "It was 4% from the measured density (root mean square) in 45 oxide glasses and dense films.", "g_per_cm3": 4.37}, "thermal_conductivity": {"method": "Calculated by the harmonic theory of Allen and Feldman, in r²SCAN+rVV10 without spin, by our plane-wave PAW DFT code. That relaxed the cell's atoms again at its volume, to 0.003 eV/Å, and found its force constants by perturbation theory, at 500 eV and Γ. They were interpolated to 4×4×4 wavevectors, with the long-ranged forces of the Born charges. A mode's diffusivity sums its couplings to the others by the heat flux, and we gave that sum's delta function a Gaussian's standard deviation of 1.3 meV, which is four spacings of the lower half of the modes. The modes have Bose–Einstein statistics, and the structure is frozen at every temperature. Anharmonicity, the long free paths of sound waves, any electrons' heat and a film's interfaces are left out.", "known_error": "It usually reads low, and it failed its check on films. For about 55 bulk oxide glasses at room temperature, it gave a median 0.8 of the measured value, and 0.65 to 1.1 for eight in ten. About a quarter of those were measured as diffusivities, which we multiplied by our own heat capacities. For 19 oxide and nitride films the median was 0.8 too, but that range was 0.5 to 1.6, and it predicted the changes between one laboratory's films no better than assuming none. In–Zn and In–Ga–Zn oxides read 0.45 to 0.75, and no oxide of Hf or Zr could be checked. Other temperatures are nearly unchecked, and the cold values can be much lower still, as Si₃N₄'s was at 100 K.", "at_300_k_w_per_m_k": 0.67, "along_x_y_and_z_at_300_k_w_per_m_k": [0.703, 0.671, 0.634], "by_temperature_w_per_m_k": {"100 K": 0.37, "150 K": 0.489, "200 K": 0.57, "250 K": 0.627, "300 K": 0.67, "400 K": 0.726, "500 K": 0.762, "600 K": 0.784}}, "dielectric_response": {"method": "Perturbation theory in r²SCAN+rVV10 by our DFT code, on a shifted 2×2×2 mesh, with the ions' part from the harmonic modes at Γ. One soft mode can dominate that part in a cell.", "known_error": "These weren't themselves checked against measurements. In 356 oxide cells both constants were a median 2% above those of a method in VASP, whose static constant erred by about 25% against measured oxides. That one was 1.6 to 1.8 times too high for five of nine films with much La or Zr, and only 0.4 to 0.6 of the four highest measured constants, those of Nb₂O₅, SrTa₂O₆, LaLuO₃ and a bismuth borate.", "electronic_dielectric_constant": 3.16, "static_dielectric_constant": 12.9, "mean_born_charges_e": {"B": 2.5, "La": 4.03, "O": -1.98, "Si": 3.23}}, "run_times": ["r²SCAN+rVV10 relaxation, perturbation theory with a field and Allen–Feldman sums in our DFT code (97 atoms): 464 s on 16 vCPUs (AMD EPYC)."]}